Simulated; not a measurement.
{"material": "Zn(0001) on HfSi(210) (FeB structure)", "family": "metal films on silicides and a germanide", "design": {"metal": "Zn(0001)", "substrate": "HfSi(210)"}, "interface": "Zn(0001) on HfSi(210) (FeB structure)", "metal_structure": "hcp", "model": "A clean film on a clean face, at 0 K. It is strained to a common cell with at least six of its atoms to a layer, and never to a smaller one or a multiple of that, even where the two lattices match, so it usually meets the face at many different sites. The work of adhesion is the work to part them, or twice the metal's surface energy if that is less. The contact angle follows from it by the Young–Dupré equation.", "method": "r²SCAN+rVV10 with PAW at 450 eV, in the DFT code. The learned potential PET-MAD searched for the face's reconstruction and the film's placing, and DFT relaxed the lowest that it found, with the ceramic's lower half held and the film's outer layers rigid. There is no dipole correction. Each material's crystal and surface energy, and an insulator's band edges, were calculated once beforehand, and aren't among this design's timed runs.", "check_against_measurements": {"summary": "No measurement of wetting was found for these crystals, so the values are unchecked. On insulating oxides and halides, the same method's changes were 0.73 J/m² off, against 0.84 for predicting none.", "properties": {}}, "work_of_adhesion_J_per_m2": 1.15, "work_to_part_J_per_m2": 1.67, "work_to_part_before_sides_relax_J_per_m2": 2.17, "work_to_part_by_PET_MAD_J_per_m2": 1.62, "given_back_as_sides_relax_J_per_m2": {"film": 0.33, "ceramic": 0.16}, "contact_angle_degrees": 0, "metal_surface_energy_J_per_m2": 0.58, "ceramic_surface_energy_mean_of_both_faces_J_per_m2": 1.83, "first_layer_above_highest_ceramic_atom_angstrom": 1.98, "first_layer_to_nearest_ceramic_atom": {"Zn–Si": {"least_angstrom": 2.48, "mean_angstrom": 2.76, "film_atoms": 18, "film_atoms_near_the_least": 14, "near_means_within_angstrom": 0.35}, "Zn–Hf": {"least_angstrom": 2.79, "mean_angstrom": 2.95, "film_atoms": 18, "film_atoms_near_the_least": 16, "near_means_within_angstrom": 0.35}}, "in_the_top_angstrom_of_a_cell_of_the_bare_face": "4 Si and 4 Hf", "area_angstrom2": 106.2, "film_principal_strains": [0.0295, -0.0345], "angle_as_laid_between_film_shortest_in_plane_bond_and_face_shortest_repeat_degrees": 0.0, "k_mesh": [5, 2, 1], "crystals": ["HfSi is indexed in Pnma, with a = 6.851 Å, b = 3.763 Å, c = 5.215 Å, as DFT relaxed it. It started from the Crystallography Open Database's entry 1538648, which PET-MAD relaxed first."], "structure_relaxed_by_PET_MAD": {"cell_angstrom": [[0.0, 5.215, 0.0], [-20.356, 0.0, 0.0], [0.0, 0.0, 28.996]], "elements": ["Si", "Si", "Si", "Si", "Hf", "Hf", "Hf", "Hf", "Hf", "Hf", "Hf", "Hf", "Si", "Si", "Si", "Si", "Si", "Si", "Si", "Si", "Hf", "Hf", "Hf", "Hf", "Hf", "Hf", "Hf", "Hf", "Si", "Si", "Si", "Si", "Si", "Si", "Si", "Si", "Hf", "Hf", "Hf", "Hf", "Hf", "Hf", "Hf", "Hf", "Si", "Si", "Si", "Si", "Si", "Si", "Si", "Si", "Hf", "Hf", "Hf", "Hf", "Hf", "Hf", "Hf", "Hf", "Si", "Si", "Si", "Si", "Zn", "Zn", "Zn", "Zn", "Zn", "Zn", "Zn", "Zn", "Zn", "Zn", "Zn", "Zn", "Zn", "Zn", "Zn", "Zn", "Zn", "Zn", "Zn", "Zn", "Zn", "Zn", "Zn", "Zn", "Zn", "Zn", "Zn", "Zn", "Zn", "Zn", "Zn", "Zn", "Zn", "Zn", "Zn", "Zn", "Zn", "Zn", "Zn", "Zn", "Zn", "Zn", "Zn", "Zn", "Zn", "Zn", "Zn", "Zn", "Zn", "Zn", "Zn", "Zn", "Zn", "Zn", "Zn", "Zn", "Zn", "Zn", "Zn", "Zn", "Zn", "Zn", "Zn", "Zn", "Zn", "Zn", "Zn", "Zn", "Zn", "Zn", "Zn", "Zn"], "positions_angstrom": [[-3.288, 1.847, 5.501], [-13.466, 1.847, 5.501], [-8.377, 0.76, 5.5], [-18.555, 0.76, 5.5], [-0.654, 1.968, 5.914], [-10.832, 1.968, 5.914], [-5.743, 0.638, 5.914], [-15.921, 0.638, 5.914], [-2.696, 4.55, 6.354], [-12.874, 4.55, 6.354], [-7.785, 3.272, 6.354], [-17.963, 3.272, 6.354], [-5.093, 3.299, 6.201], [-15.271, 3.299, 6.201], [-10.182, 4.522, 6.202], [-0.004, 4.522, 6.202], [-6.068, 1.926, 8.158], [-16.246, 1.926, 8.158], [-0.979, 0.681, 8.158], [-11.157, 0.681, 8.158], [-8.472, 0.647, 8.307], [-18.65, 0.647, 8.307], [-3.383, 1.96, 8.307], [-13.561, 1.96, 8.307], [-5.453, 4.559, 8.819], [-15.63, 4.559, 8.819], [-0.364, 3.264, 8.819], [-10.542, 3.264, 8.819], [-7.851, 3.334, 8.979], [-18.029, 3.334, 8.979], [-2.762, 4.489, 8.979], [-12.94, 4.489, 8.979], [-8.791, 1.887, 10.691], [-18.97, 1.886, 10.687], [-3.717, 0.704, 10.661], [-13.879, 0.735, 10.67], [-1.006, 0.622, 10.852], [-11.19, 0.647, 10.857], [-6.104, 1.961, 10.88], [-16.272, 1.979, 10.842], [-8.147, 4.569, 11.386], [-18.312, 4.564, 11.361], [-3.048, 3.236, 11.321], [-13.223, 3.268, 11.376], [-0.352, 3.304, 11.542], [-10.542, 3.305, 11.512], [-5.458, 4.501, 11.561], [-15.622, 4.529, 11.503], [-1.313, 1.868, 13.241], [-11.5, 1.911, 13.313], [-6.414, 0.709, 13.318], [-16.579, 0.722, 13.234], [-3.708, 0.661, 13.32], [-13.917, 0.725, 13.35], [-8.828, 1.952, 13.399], [-18.991, 1.882, 13.397], [-0.64, 4.543, 13.956], [-10.901, 4.574, 13.84], [-5.784, 3.24, 14.015], [-15.934, 3.287, 13.852], [-3.088, 3.316, 13.987], [-13.289, 3.392, 14.121], [-8.249, 4.508, 14.14], [-18.324, 4.443, 14.082], [-9.652, 8.369, 16.074], [-9.666, 5.814, 16.132], [-12.056, 3.672, 16.453], [-12.197, 6.237, 15.812], [-14.446, 4.9, 16.042], [-16.603, 3.863, 16.647], [-14.461, 7.456, 16.075], [-16.766, 6.434, 15.703], [-19.135, 5.612, 16.17], [-21.13, 4.134, 16.802], [-18.924, 8.192, 16.143], [-21.167, 7.01, 15.663], [-23.397, 4.773, 15.995], [-25.596, 3.392, 16.835], [-23.672, 7.257, 16.119], [-25.713, 5.809, 15.666], [-27.733, 4.543, 16.524], [-27.759, 7.167, 16.117], [-8.968, 4.412, 18.534], [-8.895, 7.014, 18.473], [-11.174, 5.598, 18.748], [-11.153, 8.18, 18.82], [-13.348, 6.793, 18.277], [-15.64, 5.393, 18.635], [-13.414, 4.189, 18.598], [-15.611, 7.938, 18.868], [-17.854, 6.595, 18.23], [-20.12, 5.178, 18.897], [-17.92, 3.937, 18.808], [-20.151, 7.705, 18.702], [-22.34, 6.247, 18.101], [-24.642, 4.806, 18.813], [-22.425, 3.62, 18.907], [-24.603, 7.342, 18.796], [-26.872, 5.975, 18.484], [-27.024, 3.301, 18.925], [-9.632, 8.351, 21.125], [-9.632, 5.744, 21.125], [-11.894, 4.295, 21.125], [-11.894, 6.903, 21.125], [-14.156, 5.454, 21.125], [-16.417, 4.005, 21.125], [-14.156, 8.062, 21.125], [-16.417, 6.613, 21.125], [-18.679, 5.164, 21.125], [-20.941, 3.716, 21.125], [-18.679, 7.772, 21.125], [-20.941, 6.323, 21.125], [-23.203, 4.875, 21.125], [-25.464, 3.426, 21.125], [-23.203, 7.482, 21.125], [-25.464, 6.034, 21.125], [-27.726, 4.585, 21.125], [-27.726, 7.192, 21.125], [-8.878, 4.488, 23.496], [-8.878, 7.096, 23.496], [-11.14, 5.647, 23.496], [-11.14, 8.255, 23.496], [-13.402, 6.806, 23.496], [-15.663, 5.357, 23.496], [-13.402, 4.198, 23.496], [-15.663, 7.965, 23.496], [-17.925, 6.516, 23.496], [-20.187, 5.068, 23.496], [-17.925, 3.909, 23.496], [-20.187, 7.675, 23.496], [-22.449, 6.227, 23.496], [-24.71, 4.778, 23.496], [-22.449, 3.619, 23.496], [-24.71, 7.386, 23.496], [-26.972, 5.937, 23.496], [-26.972, 3.329, 23.496]]}, "structure_relaxed_by_DFT": {"cell_angstrom": [[0.0, 5.215, 0.0], [-20.356, 0.0, 0.0], [0.0, 0.0, 28.996]], "elements": ["Si", "Si", "Si", "Si", "Hf", "Hf", "Hf", "Hf", "Hf", "Hf", "Hf", "Hf", "Si", "Si", "Si", "Si", "Si", "Si", "Si", "Si", "Hf", "Hf", "Hf", "Hf", "Hf", "Hf", "Hf", "Hf", "Si", "Si", "Si", "Si", "Si", "Si", "Si", "Si", "Hf", "Hf", "Hf", "Hf", "Hf", "Hf", "Hf", "Hf", "Si", "Si", "Si", "Si", "Si", "Si", "Si", "Si", "Hf", "Hf", "Hf", "Hf", "Hf", "Hf", "Hf", "Hf", "Si", "Si", "Si", "Si", "Zn", "Zn", "Zn", "Zn", "Zn", "Zn", "Zn", "Zn", "Zn", "Zn", "Zn", "Zn", "Zn", "Zn", "Zn", "Zn", "Zn", "Zn", "Zn", "Zn", "Zn", "Zn", "Zn", "Zn", "Zn", "Zn", "Zn", "Zn", "Zn", "Zn", "Zn", "Zn", "Zn", "Zn", "Zn", "Zn", "Zn", "Zn", "Zn", "Zn", "Zn", "Zn", "Zn", "Zn", "Zn", "Zn", "Zn", "Zn", "Zn", "Zn", "Zn", "Zn", "Zn", "Zn", "Zn", "Zn", "Zn", "Zn", "Zn", "Zn", "Zn", "Zn", "Zn", "Zn", "Zn", "Zn", "Zn", "Zn", "Zn", "Zn", "Zn", "Zn"], "positions_angstrom": [[-3.288, 1.847, 5.501], [-13.466, 1.847, 5.501], [-8.377, 0.76, 5.5], [-18.555, 0.76, 5.5], [-0.654, 1.968, 5.914], [-10.832, 1.968, 5.914], [-5.743, 0.638, 5.914], [-15.921, 0.638, 5.914], [-2.696, 4.55, 6.354], [-12.874, 4.55, 6.354], [-7.785, 3.272, 6.354], [-17.963, 3.272, 6.354], [-5.093, 3.299, 6.201], [-15.271, 3.299, 6.201], [-10.182, 4.522, 6.202], [-0.004, 4.522, 6.202], [-6.068, 1.926, 8.158], [-16.246, 1.926, 8.158], [-0.979, 0.681, 8.158], [-11.157, 0.681, 8.158], [-8.472, 0.647, 8.307], [-18.65, 0.647, 8.307], [-3.383, 1.96, 8.307], [-13.561, 1.96, 8.307], [-5.453, 4.559, 8.819], [-15.63, 4.559, 8.819], [-0.364, 3.264, 8.819], [-10.542, 3.264, 8.819], [-7.851, 3.334, 8.979], [-18.029, 3.334, 8.979], [-2.762, 4.489, 8.979], [-12.94, 4.489, 8.979], [-8.829, 1.876, 10.682], [-18.999, 1.863, 10.691], [-3.745, 0.714, 10.663], [-13.913, 0.747, 10.676], [-1.044, 0.626, 10.875], [-11.233, 0.666, 10.861], [-6.147, 1.948, 10.884], [-16.315, 1.97, 10.853], [-8.207, 4.562, 11.359], [-18.371, 4.55, 11.357], [-3.115, 3.238, 11.305], [-13.291, 3.277, 11.364], [-0.411, 3.289, 11.522], [-10.604, 3.322, 11.486], [-5.527, 4.504, 11.536], [-15.682, 4.526, 11.479], [-1.383, 1.86, 13.259], [-11.568, 1.953, 13.269], [-6.498, 0.701, 13.315], [-16.636, 0.704, 13.235], [-3.794, 0.662, 13.319], [-13.976, 0.75, 13.375], [-8.915, 1.958, 13.379], [-19.063, 1.848, 13.408], [-0.708, 4.512, 13.91], [-10.956, 4.601, 13.784], [-5.869, 3.24, 13.929], [-15.972, 3.275, 13.783], [-3.17, 3.324, 13.954], [-13.342, 3.425, 14.149], [-8.321, 4.494, 14.127], [-18.367, 4.398, 14.103], [-9.763, 8.303, 16.017], [-9.707, 5.769, 16.081], [-12.071, 3.958, 16.356], [-12.166, 6.499, 15.792], [-14.5, 4.998, 16.038], [-16.703, 3.91, 16.444], [-14.515, 7.552, 16.126], [-16.778, 6.476, 15.739], [-19.099, 5.481, 16.243], [-21.199, 4.044, 16.662], [-18.992, 8.061, 16.178], [-21.19, 6.806, 15.725], [-23.475, 4.76, 15.969], [-25.667, 3.367, 16.662], [-23.676, 7.268, 16.08], [-25.755, 5.863, 15.674], [-27.79, 4.563, 16.456], [-27.831, 7.182, 16.14], [-9.052, 4.439, 18.488], [-9.003, 7.034, 18.465], [-11.277, 5.619, 18.505], [-11.254, 8.183, 18.592], [-13.502, 6.784, 18.455], [-15.763, 5.387, 18.473], [-13.534, 4.181, 18.456], [-15.754, 7.95, 18.636], [-18.004, 6.552, 18.468], [-20.268, 5.132, 18.735], [-18.067, 3.913, 18.559], [-20.323, 7.666, 18.564], [-22.494, 6.197, 18.154], [-24.78, 4.809, 18.619], [-22.591, 3.603, 18.682], [-24.756, 7.35, 18.654], [-27.019, 5.965, 18.514], [-27.132, 3.306, 18.704], [-9.733, 8.349, 20.889], [-9.733, 5.741, 20.889], [-11.995, 4.292, 20.889], [-11.995, 6.9, 20.889], [-14.257, 5.451, 20.889], [-16.518, 4.003, 20.889], [-14.257, 8.059, 20.889], [-16.518, 6.61, 20.889], [-18.78, 5.162, 20.889], [-21.042, 3.713, 20.889], [-18.78, 7.769, 20.889], [-21.042, 6.32, 20.889], [-23.304, 4.872, 20.889], [-25.566, 3.423, 20.889], [-23.304, 7.479, 20.889], [-25.566, 6.031, 20.889], [-27.827, 4.582, 20.889], [-27.827, 7.19, 20.889], [-8.979, 4.485, 23.259], [-8.979, 7.093, 23.259], [-11.241, 5.644, 23.259], [-11.241, 8.252, 23.259], [-13.503, 6.803, 23.259], [-15.765, 5.355, 23.259], [-13.503, 4.196, 23.259], [-15.765, 7.962, 23.259], [-18.026, 6.514, 23.259], [-20.288, 5.065, 23.259], [-18.026, 3.906, 23.259], [-20.288, 7.672, 23.259], [-22.55, 6.224, 23.259], [-24.812, 4.775, 23.259], [-22.55, 3.616, 23.259], [-24.812, 7.383, 23.259], [-27.073, 5.934, 23.259], [-27.073, 3.326, 23.259]]}, "work_of_adhesion_is_capped": "The calculated work to part is larger than the metal's own work of cohesion, so the work of adhesion is the latter. The work to part is the interface's, and a margin of under about 0.1 J/m² doesn't settle which would break first.", "run_times": ["search of a film's placings with PET-MAD (136 atoms): 187 s on 16 vCPUs (AMD EPYC).", "r²SCAN+rVV10 relaxation of a slab, 5 runs (64 to 136 atoms): 91 to 905 s each on 16 vCPUs (AMD EPYC, Intel Xeon)."]}